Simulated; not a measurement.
{"formula": "SrFeGe", "space_group": "P4/nmm", "property": "magnetic ground state among collinear orders", "method": {"name": "r²SCAN+rVV10", "program": "dft", "known_error": "On metals of V to Ni other than oxides and halides in our tests, it told rightly whether a magnet has a net moment or is an antiferromagnet in 82 of 96, made strong magnets' net moments 14% too large on average, and gave moments to 13 of 22 that have no magnetic order. Its competing phases and elements may have used any of our builds. Put on one zero, their energies agreed within 0.13 meV per atom in nine of ten, but about one magnetic run in fifty ended in another state."}, "notes": ["The moments are spins alone, and a site's is that within a sphere whose radius is about 0.4 of its atom's shortest bond.", "r²SCAN puts the magnetic metals Cr, Fe and Co too low in energy beside many of their compounds, so one that has been made can seem unstable, most of all where that element is among its competing phases.", "Plain r²SCAN's moments in the antiferromagnetic metals that we tested were about right where the measured ones are large, but 1 to 2 μB too high where those are about 2 μB or less. Plain r²SCAN also gives moments, small or large, to many metals that have no magnetic order."], "caution": "Some of these results are doubtful; see the notes after them.", "structure": {"origin_choice": 2, "cell": {"a": 4.3, "c": 7.256}, "sites": [["Sr", "2c", 0.25, 0.25, 0.3251], ["Fe", "2a", 0.75, 0.25, 0], ["Ge", "2c", 0.25, 0.25, 0.8119]], "relaxed_in": "r²SCAN+rVV10", "starting_structure": "a guess, made by putting other elements into a known structure and scaling its cell"}, "values": {"magnetic_order": "antiferromagnetic", "kind_of_order_is_decided_in_this_method": true, "net_moment_μB_per_formula_unit": 0.0, "site_moments_μB": {"Fe": [2.92, -2.92]}, "list_of_orders": [{"order": "the ground state's order (spins opposed in half of the Fe–Fe pairs at 3.04 Å, all at 4.30 Å and all at 7.26 Å)", "energy_meV_per_magnetic_atom": -236}, {"order": "spins opposed in half of the Fe–Fe pairs at 3.04 Å, all at 4.30 Å and none at 7.26 Å", "energy_meV_per_magnetic_atom": -235}, {"order": "spins opposed in half of the Fe–Fe pairs at 3.04 Å, half at 4.30 Å and all at 7.26 Å", "energy_meV_per_magnetic_atom": -102}, {"order": "spins opposed in all of the Fe–Fe pairs at 3.04 Å, none at 4.30 Å and all at 7.26 Å", "energy_meV_per_magnetic_atom": -85}, {"order": "parallel spins", "energy_meV_per_magnetic_atom": 0}]}, "ground_state": {"method": "r²SCAN+rVV10", "program": "dft", "energy_above_hull_meV_per_atom": 168}, "notes_on_the_results": {"notes": ["By their coarse meshes of k-points, the list's energies can be several meV off.", "The crystal's relaxation moved far from the starting structure.", "The crystal's strongest bonds, judged by their lengths, formed layers before its relaxation, and now form a three-dimensional network.", "Spins are opposed in half of the Fe–Fe pairs at 3.04 Å and in all at 4.30 Å. The spins form alternating (111) layers, 2.8 Å apart.", "This is the lowest state found from 25 collinear starts. The list's distances and energies, per Fe, are from rougher runs with fewer k-points, on one structure close to the final one. With the two compared states relaxed and with the full k-points, this state lies 179 meV per Fe below parallel spins. The list leaves out further states, from −77 up.", "In its magnetic order, a distortion strains the crystal by up to 1.3%, which is averaged out in the structure that is given."]}}